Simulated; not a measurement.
{"formula": "C14H18O7", "space_group": "P2_1", "property": "band gap", "method": {"name": "HSE06, without phonons or spin–orbit coupling, but for the values that name the coupling", "program": "dft", "known_error": "In our tests on crystals of molecules or rare-gas atoms, HSE06's gap was 2 to 4.6 eV narrower than our G₀W₀'s and 3.8 narrower than one measured band gap, though 0.3 above one edge of absorption."}, "notes": ["HSE06's band edges were sought on its k-mesh, at points where the ground state's bands lie at or near their edges, and where its own levels pointed to a narrower gap. So a place that symmetry doesn't fix is usually taken from those bands, and is only rough.", "Coordinates of k are in the reciprocal axes of the conventional cell."], "values": {"band_gap_eV": 5.61, "gap_type": "indirect, but nearly direct", "valence_top_at": "near k = (0, 0.33, 0)", "conduction_bottom_at": "zone-boundary point k = (0.5, 0.5, 0)", "least_direct_gap_eV": 5.63, "least_direct_gap_at": "near k = (0.15, 0.38, −0.03)", "band_gap_with_spin_orbit_eV": 5.61}, "structure": {"cell": {"a": 8.919, "b": 6.127, "c": 12.698, "beta": 102.3}, "sites": [["C", "2a", 0.0295, 0, 0.152], ["C", "2a", 0.1041, 0.2159, 0.7831], ["C", "2a", 0.0995, 0.2191, 0.1934], ["C", "2a", 0.183, 0.698, 0.5845], ["C", "2a", 0.1906, 0.8433, 0.5017], ["C", "2a", 0.2685, 0.7369, 0.688], ["C", "2a", 0.2735, 0.8693, 0.1279], ["C", "2a", 0.2713, 0.1996, 0.2445], ["C", "2a", 0.2838, 0.0287, 0.5219], ["C", "2a", 0.2853, 0.1894, 0.4331], ["C", "2a", 0.3469, 0.7765, 0.0406], ["C", "2a", 0.3527, 0.0864, 0.1653], ["C", "2a", 0.3629, 0.9193, 0.7082], ["C", "2a", 0.3711, 0.0645, 0.6252], ["H", "2a", -0.0084, 0.3565, 0.0553], ["H", "2a", 0.0349, 0.2815, 0.2514], ["H", "2a", 0.0832, 0.5277, 0.9003], ["H", "2a", 0.095, 0.1112, 0.851], ["H", "2a", 0.0955, 0.1171, 0.7109], ["H", "2a", 0.1094, 0.5554, 0.5688], ["H", "2a", 0.1255, 0.8154, 0.4204], ["H", "2a", 0.2153, 0.2989, 0.8001], ["H", "2a", 0.1771, 0.282, 0.4164], ["H", "2a", 0.2607, 0.6279, 0.7538], ["H", "2a", 0.252, 0.2942, 0.058], ["H", "2a", 0.2894, 0.7565, 0.1965], ["H", "2a", 0.3191, 0.3649, 0.2598], ["H", "2a", 0.3798, 0.3067, 0.456], ["H", "2a", 0.4278, 0.9501, 0.7892], ["H", "2a", 0.4443, 0.2079, 0.6407], ["H", "2a", 0.4714, 0.0542, 0.205], ["H", "2a", 0.4537, 0.2138, 0.9847], ["O", "2a", 0.0184, 0.8702, 0.2395], ["O", "2a", 0.0911, 0.3671, 0.1057], ["O", "2a", 0.1155, 0.899, 0.0823], ["O", "2a", 0.2788, 0.746, 0.9483], ["O", "2a", 0.3014, 0.0728, 0.339], ["O", "2a", 0.3538, 0.2252, 0.0754], ["O", "2a", 0.4952, 0.7438, 0.077]], "relaxed_in": "r²SCAN+rVV10", "starting_structure": "a measured one from the Crystallography Open Database"}, "ground_state": {"method": "r²SCAN+rVV10", "program": "dft", "energy_above_hull_meV_per_atom": 223, "band_gap_eV": 4.66, "magnetic_order": "none"}, "notes_on_the_results": {"notes": ["Spin–orbit coupling doesn't change the gap in r²SCAN on this structure, and so is taken not to change HSE06's.", "The remaining notes are on the crystal's structure and ground state.", "Its volume ends 6% smaller than in the measured structure from which it began. The calculation leaves out thermal and zero-point expansion."]}, "run_times": {"this_property": ["HSE06 single point with band energies (78 atoms, 12 k-points, bands at 7 k-points): 88 s on 32 vCPUs (Intel Xeon).", "r²SCAN single point, 2 runs (78 atoms): 22 s (18 k-points) and 22 s (60 k-points) on 16 vCPUs (AMD EPYC).", "r²SCAN single point with band energies, 2 runs (78 atoms, 18 k-points): 22 s (bands at 36 k-points) and 34 s (bands at 44 k-points) on 16 vCPUs (AMD EPYC).", "r²SCAN+SOC single point with band energies (78 atoms, 18 k-points, with a search for the band edges over many further k-points): 4.2 min on 16 vCPUs (Intel Xeon).", "Together these used 2.3 vCPU-hours.", "Of these, the runs added for a study of the band edges with spin–orbit coupling (methods run: r²SCAN, r²SCAN+SOC) used 94 vCPU-minutes.", "A calculation may also rest on runs that weren't added for it."]}}